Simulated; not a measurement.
{"formula": "V3Ni7", "space_group": "C2/m", "property": "Bader charges", "method": {"name": "r²SCAN, with Bader's analysis of the density", "program": "our DFT code", "known_error": "In our tests on over 100 crystals, our DFT code's and VASP's mean charges of an element differed by 0.01 e in the median, and by about 0.3 e at most, in perchlorates, where our DFT code's match a calculation with all the electrons."}, "notes": ["Sites are numbered by element in the order of the structure's list, and are given only where an element's atoms differ by 0.05 e or more.", "A Bader charge is not an oxidation state: in a salt it's usually smaller, and in an alloy it also counts how the atoms share the space.", "Our own script averages the atoms' charges, and gives any maximum of the density on a bond between two like atoms of a non-metal or metalloid to those atoms.", "Electrons between the atoms, as in an electride, count as an atom's unless the density has a maximum there.", "The remaining notes are on the crystal's structure and ground state.", "r²SCAN can give a metal moments that are too large, or that the real one lacks, and can choose the wrong order."], "structure": {"cell": {"a": 12.798, "b": 3.506, "c": 5.043, "beta": 100.59}, "sites": [["V", "2a", 0, 0, 0], ["V", "4i", 0.2013, 0, 0.6131], ["Ni", "2c", 0, 0, 0.5], ["Ni", "4i", 0.1976, 0, 0.1001], ["Ni", "4i", 0.4027, 0, 0.7026], ["Ni", "4i", 0.4026, 0, 0.2022]], "relaxed_in": "r²SCAN", "starting_structure": "a calculated one from the Alexandria database"}, "values": {"mean_charges_e": {"V": 1.04, "Ni": -0.45}, "charges_of_unlike_sites_e": {"V1": 1.16, "V2": 0.98, "Ni1": -0.38, "Ni2": -0.51, "Ni3": -0.47, "Ni4": -0.39}, "mean_basin_volumes_Å3": {"V": 9.5, "Ni": 11.8}}, "ground_state": {"method": "r²SCAN", "program": "our DFT code", "energy_above_hull_meV_per_atom": 58, "magnetic_order": "ferromagnetic"}, "run_times": {"this_property": ["Our DFT code, r²SCAN single point with Bader charges (10 atoms, 864 k-points, spin-polarised): 3.3 min on 16 vCPUs (Intel Xeon)."]}}